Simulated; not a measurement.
{"film": "amorphous InGaZnO₄ of low density (5.53 g/cm³)", "defect": "one added H", "method": "Plane-wave PAW DFT in VASP 6.6.1, with the potentials In_d, Ga_d_GW, Zn, O and H, at 450 eV, in a periodic amorphous cell of about 72 metal atoms, made self-consistent at the one k-point (¼, ¼, ¼). Each run begins with a rough one in PBEsol, which in a charged cell gives a BRMIX warning, as it starts from neutral atoms. Every run is a single point at a structure that r²SCAN relaxed in our DFT code, in a cell that a learned potential had quenched. A defect's structure is a minimum from a search about one site. It needn't be the lowest there, nor its charge the stable one. The cell has one defect for about 100 O, and a uniform background cancels any charge. Its O are matched to the perfect film's by the least movement, which also names any vacant site, and a distance from the defect is from the nearest of that site and its H. r²SCAN and LAK are meta-GGAs, and HSE06 is a screened hybrid. A quadrupole coupling, as NMR sees it, is C_Q = eQV_zz/h, where V_zz is the largest principal value in size of the electric field gradient at the nucleus, with the atoms at rest and no spin. η is that tensor's asymmetry, from 0 to 1, and near 1 the sign of C_Q means little. Q is 2.85783 for ²H, −25.58 for ¹⁷O, 772 for ¹¹⁵In, 107 for ⁷¹Ga and 122 for ⁶⁷Zn, in mb (Pyykkö, Mol. Phys. 116, 1328, 2018), the last good to 8%. The cores are frozen, so their polarisation is left out. The atoms described are any H, any hydroxyl's O, the nearest metal to any H on metal and, where electrons are trapped, the nearby metal or pair of metals whose spheres gain most s electrons in r²SCAN. Beside an H, those must also match the metals that hold the electrons in our DFT code. If that leaves no O or no metal, the most changed one is added, which is that within 4 Å whose 1s level the defect moves most, up or down. In, Ga and Zn count as bonded to O within 2.65, 2.35 and 2.5 Å, and to H within 2.45, 2.2 and 2.25, and H to O within 1.3.", "film's_making": "The film is modelled by 8 cubic, periodic and stoichiometric cells of 168 atoms, with no surface and no hydrogen of their own. A learned potential cooled each from a melt, at 10 K/ps from 1,900 to 700 K, in a swollen box that it then released, which left it less dense, with wider voids. r²SCAN relaxed the cells to zero pressure, though a cube keeps a shear stress of about 1 GPa, and aged them: it put a vacancy (neutral, and +2) or a proton at each O, or a hydride beside each metal atom, relaxed, undid that and relaxed again, and kept any form that was over 0.04 eV lower with no O–O or metal–metal bond. A wider search can still find lower ones. A sputtered or ALD film isn't made so, and its structure may differ.", "known_errors": "Against PySCF's r²SCAN with all electrons in 11 small molecules, the gradients at In, Ga and Zn were on average 10 to 12% too small with the usual potentials, and 2 to 4% with semicore ones, which free the next s and p shells. With either they were about 4% too small at O, and 3% too large at H. In four cells of amorphous InGaZnO₄, semicore potentials raised In's by 10%, Ga's by 9% and Zn's by 4%. No value here is corrected for that. In five defects' cells with the usual potentials, a cutoff of 600 eV or four k-points moved an element's in r²SCAN by under 1% on average. No larger cell was tried, and no second code has repeated a film.", "lab_check": "Against seven measured couplings of Zn, Ga and O in crystalline oxides and hydroxides, r²SCAN's median miss was 20%, which misses our bar of 15%, LAK's 20% and HSE06's 18%. r²SCAN's were 20 to 26% too small at three Ga, 43% at the one Zn, and up to 17% too large at three O. With semicore potentials, which we tried afterwards, its median miss was 18%. We found none at In or H, or in a film.", "series": "Quadrupole couplings: added H atoms in amorphous InGaZnO₄ of low density (5.53 g/cm³)", "cell": {"name": "cell 1, site 110", "atoms_with_no_defect": "In24 Ga24 Zn24 O96", "side_Å": 13.11, "film's_density_g/cm³": 5.53}, "charge": "−1", "hydrogen_is": "a hydroxyl", "atoms_within_4_Å_of_the_defect_or_described_below,_by_their_numbers_in_this_cell,_xyz_in_Å": "H 168: 0.00 0.00 0.00; O 88: -0.14 0.76 0.58; Zn 56: -0.38 2.24 -0.78; Zn 66: 1.20 0.38 2.16; Zn 70: -2.08 0.84 1.26; O 78: 0.43 -0.99 -2.40; O 165: 2.38 -0.97 1.46; O 133: -1.29 1.43 -2.27; O 73: 0.64 -2.90 0.29; O 110: -3.09 0.49 -0.26; In 21: -1.33 -2.86 0.84; O 150: 3.22 0.82 -0.61; Ga 41: -0.24 0.41 -3.36; In 10: 2.57 -1.05 -2.00; O 131: -0.13 -2.21 2.65; O 161: 1.32 3.06 -1.19; Ga 46: -2.91 0.61 -2.04; Ga 32: 1.68 -2.61 1.85; O 113: -2.18 -0.02 3.03; O 101: 2.34 1.88 2.29; In 4: 2.65 2.74 0.46; O 126: 0.20 0.53 3.82; O 160: -3.14 -1.95 1.22; O 116: -1.63 -3.37 -1.29", "about_this_form": ["In r²SCAN this form's highest filled level lies over the conduction edge or within 0.3 eV of it, so in a larger cell the band may take its electrons.", "Its H is bonded as at charge +1, and metals nearby trap the two further electrons. Except in Ga-rich films with no In, such forms nearly always lie over their site's form at +1 in HSE06, even with the Fermi level at the conduction edge.", "The film doesn't go back once this defect is undone, so its changes include a lasting rearrangement."], "nuclei": [{"nucleus": "²H of atom 168", "is": "a hydroxyl's H", "neighbours_(and_how_many_O_each_metal_has)": "nearest O at 0.972 and 2.63 Å; its O has Zn at 2.02 Å (4 O), Zn at 2.06 Å (4 O), Zn at 2.10 Å (4 O)", "C_Q_MHz": {"r²SCAN": 0.283, "LAK": 0.283, "HSE06": 0.284}, "η": {"r²SCAN": 0.02, "LAK": 0.03, "HSE06": 0.02}}, {"nucleus": "¹⁷O of atom 88", "is": "a hydroxyl's O", "neighbours_(and_how_many_O_each_metal_has)": "Zn at 2.02 Å (4 O), Zn at 2.06 Å (4 O), Zn at 2.10 Å (4 O); H at 0.972 Å", "from_the_defect_Å": 0.97, "in_the_perfect_film": "Zn at 2.00 Å (4 O), Zn at 2.02 Å (4 O), Zn at 2.04 Å (4 O), In at 2.14 Å (5 O)", "moved_from_there_Å": 0.14, "in_the_perfect_film_in_r²SCAN": {"C_Q_MHz": 3.13, "η": 0.53}, "C_Q_MHz": {"r²SCAN": -6.21, "LAK": -6.53, "HSE06": -6.22}, "η": {"r²SCAN": 0.41, "LAK": 0.35, "HSE06": 0.41}}, {"nucleus": "¹¹⁵In of atom 10", "is": "a metal with a share of the trapped electrons", "neighbours": "O at 2.18, 2.28 and 2.42 Å; nearest metal Ga at 3.05 Å", "from_the_defect_Å": 3.42, "in_the_perfect_film": "O at 2.05, 2.14, 2.18, 2.19 and 2.22 Å; nearest metal Ga at 2.98 Å", "moved_from_there_Å": 2.01, "s_electrons_gained_in_r²SCAN": 0.34, "in_the_perfect_film_in_r²SCAN": {"C_Q_MHz": -203, "η": 0.76}, "C_Q_MHz": {"r²SCAN": -223, "LAK": -230, "HSE06": -231}, "η": {"r²SCAN": 0.55, "LAK": 0.51, "HSE06": 0.53}}], "other_atoms_within_4_Å": {"columns": "the atom (and its neighbours), its distance from the defect in Å, C_Q in MHz in the perfect film in r²SCAN, the same here in r²SCAN, LAK and HSE06, and η here in r²SCAN", "rows": ["Zn 56 (4 O) 2.40 14.7 -14.2 -14.3 -14.4 0.94", "Zn 66 (4 O) 2.50 22.5 22.1 22.2 22.6 0.38", "Zn 70 (4 O) 2.57 -19.0 -23.0 -23.3 -24.0 0.36", "O 78 (In2Ga) 2.63 6.46 4.88 4.51 5.06 0.56", "O 165 (Ga2Zn, was InGa2Zn) 2.96 -2.66 5.73 5.36 5.92 0.60", "O 133 (Ga2Zn) 2.98 4.74 4.61 4.23 4.80 0.31", "O 73 (InGaZn, was In2GaZn) 2.99 -2.30 2.45 2.26 2.63 0.70", "O 110 (GaZn2) 3.14 4.53 -4.79 -4.51 -4.98 0.91", "In 21 (5 O) 3.26 -152 -264 -262 -282 0.14", "O 150 (In2GaZn) 3.38 2.89 2.54 2.30 2.67 0.68", "Ga 41 (4 O) 3.39 -10.6 -11.7 -11.9 -12.5 0.69", "O 131 (InGa2) 3.45 4.97 4.44 4.15 4.64 0.90", "O 161 (In3Zn) 3.54 3.08 2.87 2.75 2.93 0.66", "Ga 46 (4 O) 3.61 -10.4 -9.5 -9.4 -9.8 0.63", "Ga 32 (5 O) 3.61 -18.6 18.2 18.4 18.8 0.92", "O 113 (InGa2Zn) 3.73 2.32 2.67 2.48 2.80 0.46", "O 101 (InGaZn) 3.78 4.01 3.78 3.52 3.93 0.70", "In 4 (5 O) 3.84 256 273 269 287 0.68", "O 126 (InGaZn2) 3.86 -1.01 -0.87 -0.88 -0.89 0.82", "O 160 (InGaZn) 3.89 -5.04 -5.20 -4.91 -5.40 0.91", "O 116 (In2Zn2) 3.95 1.82 1.84 1.67 1.98 0.48"]}, "run_times": ["r²SCAN ground state, with core levels and field gradients, in VASP, 2 runs (168 to 169 atoms): 984 to 1,008 s each on 16 vCPUs (AMD EPYC).", "LAK ground state, with core levels and field gradients, in VASP (169 atoms): 834 s on 16 vCPUs (AMD EPYC).", "HSE06 ground state, with core levels and field gradients, in VASP (169 atoms): 4,615 s on 16 vCPUs (AMD EPYC)."]}